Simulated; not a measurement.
{"formula": "ZrTi2O6", "space_group": "P1", "property": "band gap", "method": {"name": "HSE06, without phonons or spin–orbit coupling, but for the values that name the coupling", "program": "dft"}, "notes": ["Coordinates of k are in the reciprocal axes of the conventional cell."], "structure": {"cell": {"a": 4.721, "b": 5.544, "c": 15.002, "alpha": 89.94, "beta": 88.8, "gamma": 89.93}, "sites": [["Zr", "1a", 0, 0, 0], ["Zr", "1a", 0.0108, 0.9789, 0.3289], ["Zr", "1a", 0.4954, 0.1112, 0.5041], ["Zr", "1a", 0.9803, 0.595, 0.8342], ["Ti", "1a", 0.4764, 0.489, 0.664], ["Ti", "1a", 0.5022, 0.4764, 0.3324], ["Ti", "1a", 0.4988, 0.4731, 1.0024], ["Ti", "1a", 0.4814, 0.123, 0.8305], ["Ti", "1a", 0.5136, 0.1151, 0.1677], ["Ti", "1a", 0.9873, 0.6203, 0.5009], ["Ti", "1a", 1.0081, 0.6047, 0.1646], ["Ti", "1a", 0.9811, 0.9838, 0.6707], ["O", "1a", 0.186, 0.9127, 0.5623], ["O", "1a", 0.2023, 0.6887, 0.7183], ["O", "1a", 0.2315, 0.6754, 0.0566], ["O", "1a", 0.2268, 0.9047, 0.8852], ["O", "1a", 0.2505, 0.9011, 0.2165], ["O", "1a", 0.2469, 0.6807, 0.3939], ["O", "1a", 0.226, 0.1918, 0.7287], ["O", "1a", 0.2728, 0.4139, 0.2248], ["O", "1a", 0.2549, 0.421, 0.5584], ["O", "1a", 0.2598, 0.3918, 0.9027], ["O", "1a", 0.29, 0.1973, 0.3887], ["O", "1a", 0.309, 0.1849, 0.0624], ["O", "1a", 0.6663, 0.4175, 0.7723], ["O", "1a", 0.7154, 0.1908, 0.2729], ["O", "1a", 0.7207, 0.2028, 0.9309], ["O", "1a", 0.713, 0.1907, 0.6181], ["O", "1a", 0.7413, 0.4151, 0.4414], ["O", "1a", 0.7562, 0.4023, 0.1044], ["O", "1a", 0.7387, 0.686, 0.6071], ["O", "1a", 0.7535, 0.6922, 0.949], ["O", "1a", 0.7458, 0.9162, 0.7766], ["O", "1a", 0.7807, 0.9062, 0.117], ["O", "1a", 0.7817, 0.6683, 0.2739], ["O", "1a", 0.7845, 0.8968, 0.443]], "relaxed_in": "r²SCAN", "starting_structure": "a calculated one from the Materials Project"}, "values": {"band_gap_eV": 4.38, "gap_type": "direct", "valence_top_at": "Γ", "conduction_bottom_at": "Γ", "least_direct_gap_eV": 4.38, "band_gap_with_spin_orbit_eV": 4.37}, "ground_state": {"method": "r²SCAN", "program": "dft", "energy_above_hull_meV_per_atom": 32, "band_gap_eV": 3.16, "magnetic_order": "none"}, "notes_on_the_results": {"notes": ["The conduction bands are as low at the zone-boundary point k = (0, 0, 0.5), to within 0.01 eV.", "The gap with spin–orbit coupling is HSE06's, less the 0.01 eV that the coupling takes from the gap in r²SCAN on this structure."], "on_the_method": {"known_error": "In our tests on 35 oxides of early transition metals to which it gave over 4 eV, HSE06's gap was always wider than the measured one, mostly an edge of absorption, by 1.0 eV on average."}}, "run_times": {"this_property": ["HSE06 single point with band energies (36 atoms, 12 k-points, bands at 6 k-points): 59 s on 16 vCPUs (Intel Xeon).", "r²SCAN+SOC single point with band energies (36 atoms, 24 k-points, with a search for the band edges over many further k-points): 2.3 min on 16 vCPUs (AMD EPYC).", "Together these used 52 vCPU-minutes.", "Of these, the runs added for a study of the band edges with spin–orbit coupling (methods run: r²SCAN+SOC) used 36 vCPU-minutes.", "A calculation may also rest on runs that weren't added for it."]}}